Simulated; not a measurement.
{"formula": "Ba2CdGe2O7", "space_group": "P-42_1m", "property": "spin–orbit splittings at the band edges", "method": {"name": "r²SCAN with spin–orbit coupling", "program": "dft", "known_error": "In our tests on 11 semiconductors with no atom heavier than tellurium, r²SCAN's split-off energies were typically 5% under the measured ones (in Carrier and Wei, arXiv:cond-mat/0403409), while its gaps are usually too narrow, and its spin splittings have had only one test against measurement (Sakano et al., arXiv:1205.3005)."}, "notes": ["The bands, and so the gap, were made self-consistent with spin–orbit coupling, with no atom moved.", "The remaining notes are on the crystal's structure and ground state.", "The gap in r²SCAN is typically 20 to 30% too narrow, by our tests."], "values": {"r²SCAN_gap_without_the_coupling_eV": 3.51, "r²SCAN_gap_with_the_coupling_eV": 3.5, "valence_top_at": "Z", "conduction_bottom_at": "Γ", "valence_spin_splitting_meV": 0, "valence_spin_splitting_coefficient_α_eV_Å": "under 0.05", "conduction_spin_splitting_meV": 0, "conduction_spin_splitting_coefficient_α_eV_Å": "under 0.05"}, "structure": {"cell": {"a": 8.661, "c": 5.537}, "sites": [["Ba", "4e", 0.1656, 0.6656, 0.4935], ["Cd", "2a", 0, 0, 0], ["Ge", "4e", 0.3626, 0.8626, 0.0531], ["O", "2c", 0, 0.5, 0.8338], ["O", "4e", 0.3601, 0.8601, 0.7419], ["O", "8f", 0.0773, 0.1963, 0.7904]], "relaxed_in": "r²SCAN", "starting_structure": "a calculated one from the Materials Project"}, "ground_state": {"method": "r²SCAN", "program": "dft", "energy_above_hull_meV_per_atom": 0, "magnetic_order": "none"}, "notes_on_the_results": {"notes": ["Without the coupling, neither edge is a threefold level that lies clear of the other bands, so no split-off energy is given.", "Spins at the valence edge: the band's two branches lie within 1 meV of each other. Near Z they have no splitting that is linear in k, or one with a coefficient under 0.05 eV Å. The fit gives about 0.019, which is too small to be resolved here.", "Spins at the conduction edge: the band's two branches lie within 1 meV of each other. Near Γ they have no splitting that is linear in k, or one with a coefficient under 0.05 eV Å."]}, "run_times": {"this_property": ["r²SCAN+SOC single point with band energies (24 atoms, 24 k-points, with a search for the band edges over many further k-points): 2.7 min on 16 vCPUs (Intel Xeon)."]}}